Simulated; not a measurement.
{"formula": "Zr4InBi2", "space_group": "I-42d", "property": "plasma frequency and Fermi velocity", "method": {"name": "r²SCAN", "program": "The DFT code and BoltzTraP2 26.3.1", "known_error": "In our tests on 28 metals, its plasma frequencies missed the measured ones by 13% in the median and were mostly too high, most of all in the magnets Fe and FeSn, at 1.7 and 2.6 times the measured."}, "notes": ["BoltzTraP2 interpolated the bands from 163 irreducible k-points. The sums over the Fermi surface are at 300 K, without spin–orbit coupling. The plasma frequency is Drude's, unscreened. All electrons are taken to have one mean free path λ, which isn't calculated. Correlations that make electrons heavier are left out."], "structure": {"cell": {"a": 8.753, "c": 8.805}, "sites": [["Zr", "16e", 0.0762, 0.1756, 0.2956], ["In", "4a", 0, 0, 0], ["Bi", "8d", 0.3765, 0.25, 0.125]], "relaxed_in": "r²SCAN", "starting_structure": "a calculated one from the Alexandria database"}, "values": {"plasma_frequency_eV": 2.16, "rms_fermi_velocity_1e5_m_per_s": 2.27, "resistivity_times_mean_free_path_1e-16_ohm_m2": 26.3, "lowest_plasma_frequency_eV": 2.16, "highest_plasma_frequency_eV": 2.17, "resistivity_times_mean_free_path_along_best_axis_1e-16_ohm_m2": 25.7, "resistivity_times_mean_free_path_along_worst_axis_1e-16_ohm_m2": 26.6}, "ground_state": {"method": "r²SCAN", "program": "dft", "energy_above_hull_meV_per_atom": 80, "magnetic_order": "none"}, "notes_on_the_results": {"notes": ["The plasma frequency is 2.17 eV in the ab plane and 2.16 along c, with a root mean square of 2.16. On their own k-mesh, these sums have 0.84 states per eV and atom at the Fermi level.", "The resistivity times λ is 26.6 × 10⁻¹⁶ Ω m² in the ab plane and 25.7 along c, with a harmonic mean of 26.3."]}, "run_times": {"this_property": ["r²SCAN single point with band energies, 5 runs (14 atoms, 192 k-points): from 14 s (bands at 30 k-points) to 2.4 min (bands at 320 k-points) on 16 vCPUs, summing to 5.7 min.", "BoltzTraP2, band interpolation and Boltzmann transport, 3 runs (14 atoms): from 3 s (8 bands, 30 irreducible k-points) to 4 s (10 bands, 163 irreducible k-points) on 4 vCPUs (Intel Xeon), summing to 10 s.", "Together these used 91 vCPU-minutes."]}}